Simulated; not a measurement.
{"formula": "OsP4", "space_group": "P2_1/c", "property": "band gap", "method": {"name": "HSE06, without phonons or spin–orbit coupling, but for the values that name the coupling", "program": "dft"}, "notes": ["HSE06's band edges were sought on its k-mesh, at points where the ground state's bands lie at or near their edges, and where its own levels pointed to a narrower gap. So a place that symmetry doesn't fix is usually taken from those bands, and is only rough.", "The change that spin–orbit coupling makes to the gap is from HSE06 made self-consistent with it.", "Coordinates of k are in the reciprocal axes of the conventional cell."], "caution": "The crystal's structure or ground state is in some doubt; see the notes after the results.", "structure": {"cell": {"a": 4.708, "b": 4.694, "c": 7.122, "beta": 99.64}, "sites": [["Os", "2a", 0, 0, 0], ["P", "4e", 0.2162, 0.19, 0.7486], ["P", "4e", 0.378, 0.6516, 0.0891]], "relaxed_in": "r²SCAN", "starting_structure": "a calculated one from the Materials Project"}, "values": {"band_gap_eV": 1.27, "gap_type": "indirect", "valence_top_at": "near k = (0.25, 0.3, −0.39)", "conduction_bottom_at": "Γ", "least_direct_gap_eV": 1.71, "least_direct_gap_at": "Γ", "band_gap_with_spin_orbit_eV": 1.25, "least_direct_gap_with_spin_orbit_eV": 1.59}, "measured": ["Measured: band gap 0.4 eV (r, CdP4 type, powder, 300 to 500 K, thermal gap, twice the resistivity activation energy, resistivity vs temperature).", "Measured on OsP4 (h, triclinic, P-1): band gap 0.6 eV (powder, 450 to 500 K, thermal gap, twice the resistivity activation energy, resistivity vs temperature)."], "ground_state": {"method": "r²SCAN", "program": "dft", "energy_above_hull_meV_per_atom": 17, "band_gap_eV": 0.83, "band_gap_with_spin_orbit_eV": 0.82, "magnetic_order": "none"}, "notes_on_the_results": {"notes": ["The remaining notes are on the crystal's structure and ground state.", "The crystal lies 17 meV per atom above another structure of this formula, one from the Materials Project in space group P-1."], "on_the_method": {"known_error": "In our tests on 13 compounds of Ru, Rh or Os without moments, to which it gave under 2.3 eV, HSE06's gap was always wider than the measured one, by 0.35 eV on average."}}, "run_times": {"this_property": ["HSE06 single point with band energies, 2 runs (10 atoms): 10 s (24 k-points, bands at 1 k-point) and 25 s (96 k-points, bands at 8 k-points) on 16 vCPUs (AMD EPYC).", "HSE06+SOC single point with band energies (10 atoms, 24 k-points, bands at 1 k-point): 57 s on 16 vCPUs (AMD EPYC).", "Together these used 25 vCPU-minutes."]}}